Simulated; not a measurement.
{"formula": "PdAuSb4", "space_group": "P2_1/c", "property": "orbital make-up of the electronic states", "method": {"name": "r²SCAN, with Löwdin's projections of the states", "program": "our DFT code", "known_error": "In our tests on 61 crystals, our DFT code and VASP agreed within 0.05 eV on a centre and 1 point on a share nine times in ten, but another choice of orbitals often changes a share by 10 to 60% of itself, and typically moves a centre by 0.1 eV, or by 0.3 for an early metal's d and 0.7 for a metal's p."}, "notes": ["Our DFT code projects the states on free atoms' orbitals, made orthogonal by Löwdin's method, and our own script averages over energy, so counts and shares are approximate.", "A shell's centre is the mean energy of the middle 80% of its filled states, over all its element's atoms, and its marks are the means around their 10% and 90% points. Its count includes its share of the bonds, so a formally empty shell has one too.", "Energies are from the Fermi level, and states are counted down to −12 eV, or −17 for Sb 5s and Sb 5p. A shell may have gaps between its marks, so its centre is a mean and needn't be a level. Weight in a distant band can pull a mark far out, and the centre too.", "Densities of states are of both spins, and are converged to about 5%, except beside narrow peaks and in dips. Those at the Fermi level are averaged over about 0.1 eV, so beside a steep edge they take in its tail.", "The rest of the states lies in shells that aren't named, such as most elements' outer s, or in no orbital, as between the atoms. Most metals' empty p shells aren't projected on, so their neighbours' counts and shares take in part of that weight.", "These states are calculated without spin–orbit coupling, which would split Au 5d and Sb 5p."], "structure": {"cell": {"a": 6.625, "b": 6.626, "c": 6.624, "beta": 90.25}, "sites": [["Pd", "2a", 0, 0, 0], ["Au", "2d", 0.5, 0, 0.5], ["Sb", "4e", 0.1168, 0.1287, 0.3716], ["Sb", "4e", 0.3681, 0.6206, 0.3795]], "relaxed_in": "r²SCAN", "starting_structure": "a calculated one from the Alexandria database"}, "values": {"filled_shells": {"Pd 4d": {"electrons_per_atom": 9.2, "centre_eV": -3.93, "lower_mark_eV": -5.4, "upper_mark_eV": -2.6}, "Au 5d": {"electrons_per_atom": 9.5, "centre_eV": -5.52, "lower_mark_eV": -6.6, "upper_mark_eV": -4.2}, "Sb 5s": {"electrons_per_atom": 1.8, "centre_eV": -9.41, "lower_mark_eV": -11.5, "upper_mark_eV": -3.6}, "Sb 5p": {"electrons_per_atom": 3.3, "centre_eV": -3.3, "lower_mark_eV": -7.1, "upper_mark_eV": -0.9}}, "states_at_the_fermi_level_per_eV_per_atom": 0.45, "mean_states_per_eV_per_atom_in_ranges_from_the_fermi_level": {"−1.5 to 0 eV": 0.44, "−0.3 to 0 eV": 0.36, "0 to 0.3 eV": 0.45, "0 to 1.5 eV": 0.43}, "shares_at_the_fermi_level_percent": {"Sb 5p": 66, "Sb 5s": 12, "Pd 4d": 10, "Au 5d": 7, "the rest": 6}, "states_at_the_fermi_level_per_eV_per_atom_of_its_element": {"Pd 4d": 0.28, "Au 5d": 0.18, "Sb 5s": 0.078, "Sb 5p": 0.44}}, "ground_state": {"method": "r²SCAN", "program": "our DFT code", "energy_above_hull_meV_per_atom": 0, "magnetic_order": "none"}, "notes_on_the_results": {"notes": ["Within 1.5 eV of the Fermi level the density of states, per eV and atom and averaged over about 0.1 eV, is highest (0.78) at −1.10 eV. Within 1.5 eV of the Fermi level it is lowest (0.23) at −0.40 eV."]}, "run_times": {"this_property": ["Our DFT code, r²SCAN single point with density of states (12 atoms, 6×6×6 k-mesh, 10×10×10 k-mesh for the density of states): 72 s on 16 vCPUs (AMD EPYC)."]}}